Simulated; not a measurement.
{"material": "amorphous SiO₂/largely crystalline HfO₂ with an oxide layer of 75% Ti and 25% In", "family": "dipole layers between amorphous silica and largely crystalline hafnia", "design": {"dopant": "In", "codopant": "Ti", "share": 75}, "added_cations_1e14_per_cm2": {"In": 1.81, "Ti": 5.44}, "method": "Learned potentials made this structure. NEP89 quenched the two films, and PET-MAD relaxed them, and then, with every mass set to 25 u, melted the middle of the stack at 5000 K, held it at 3200 K for 4.5 ps, cooled it to 1400 K in 9 ps and then to 100 K, and relaxed it. r²SCAN at 500 eV (PAW, Γ point, dipole correction) then relaxed it for up to 12 steps, towards 0.12 eV/Å. Atoms tagged 0 stayed where the potentials put them, and those tagged 2 moved as one body. The undoped stacks' and crystalline oxides' values were calculated beforehand in the DFT code, with the same PAW files. A threshold shift is the vacuum step of a blank, which is the same stack with a layer of HfO₂, less this stack's.", "check_against_measurements": "This method missed its check: for six elements, differences between mean shifts were 0.32 V off, where 0.25 was allowed and predicting no change gives 0.44. That supports a large change's direction, and not its size. The other quantities are unchecked. No measured shift was compared for In. Measured with Ti alone, in other stacks: about +0.25 V for 1 nm of its oxide (Maeng et al., Applied Physics Letters 96, 082905, 2010).", "limits": "There is no silicon channel, gate metal or fixed charge, and the layer was put at the interface by hand. The potentials have no explicit long-range electrostatics. PET-MAD's energies favour large dipoles more than r²SCAN's do, so it probably exaggerates differences between layers. The slab's free faces can set its gap. The melt's height is fixed by an assumed volume for each oxide, which the added thickness mostly repeats.", "note": "This is one small glass. Its step scatters from glass to glass by 0.6 to 1.2 V, depending on the layer, so only the mean of many is a prediction. A state's shares are as the DFT code divides it among the atoms, and another division would give other shares.", "zero_of_the_shifts": "The blank only adds HfO₂ to HfO₂, which should shift nothing, yet its vacuum step lies 0.26 ± 0.05 V from that of the stack with no layer, for an unknown cause. So the zero of these shifts is unsure by about that much, and those from the blank were mostly more negative than the measured ones. This layer's mean shift is negative from the blank and positive from the stack with no layer, so the calculation doesn't show which way it moves a threshold.", "threshold_shift_of_all_cells_V": {"mean": -0.133, "standard_error": 0.06, "cells": 127, "mean_from_the_stack_with_no_layer": 0.128}, "r2SCAN": {"vacuum_step_hafnia_less_silica_eV": -1.713, "slab_gap_eV": 3.447, "highest_filled_state_shares": {"O": 0.93, "Si": 0.0, "Hf": 0.02, "Ti": 0.04, "In": 0.0}, "lowest_empty_state_shares": {"O": 0.2, "Si": 0.0, "Hf": 0.03, "Ti": 0.75, "In": 0.02}, "threshold_shift_V": 0.252, "largest_force_left_eV_per_angstrom": 0.221, "dopants": {"In": {"effective_coordination_number": 4.32, "oxygen_bond_angstrom": 2.101, "share_of_its_oxygens_on_Si": 0.22, "share_of_its_oxygens_on_Hf": 0.56}, "Ti": {"effective_coordination_number": 4.41, "oxygen_bond_angstrom": 1.88, "share_of_its_oxygens_on_Si": 0.19, "share_of_its_oxygens_on_Hf": 0.57}}, "Si_O_Si_bridges": 44, "oxygens_on_one_Si": 8, "O_O_bonds": 0}, "structure_from_the_learned_potentials": {"cell_angstrom": [10.5, 10.5, 29.0], "elements": "O Si O O O O O O O O O O O Si Si Si O O Si Si O O O O Si Si O Si Si O Si O Si O O O O Si O Si Si O O O Si O O O O O Si O O O O O O O Si O Si O Si O O Si Si Si Si O O O Hf O O Hf Hf O O O O O O O O O O O O Hf O O O Hf O Hf O O O O O O Hf O Hf O O Hf Hf Hf O O Hf O O O Hf Hf O O O O Hf O Hf Hf O Hf O Hf O Hf O O Hf Hf O O O Hf O O O Hf O Ti Ti O In O Ti O Ti O O O O O In O O Ti O O O Ti O", "tags": "01100111000100001100110111110001100100111000001010010110000111100011001111121122222111212221111211212221112211212222112211212122112221122211121211111111111111111111111", "positions_angstrom": [[9.02, 7.674, 6.24], [8.687, 7.76, 12.238], [3.653, 7.29, 10.662], [6.569, 7.898, 8.849], [5.704, 0.952, 7.891], [1.779, 6.645, 13.627], [8.341, 6.19, 11.994], [2.574, 1.993, 9.679], [7.184, 9.766, 6.302], [5.627, 4.313, 5.674], [6.888, 3.154, 7.558], [1.248, 3.321, 11.602], [9.786, 10.264, 6.199], [10.114, 6.482, 6.578], [3.222, 9.884, 6.52], [6.782, 3.162, 5.93], [2.386, 8.888, 12.579], [10.217, 8.012, 12.798], [4.653, 4.762, 6.939], [9.652, 3.538, 6.214], [5.848, 6.159, 10.645], [1.206, 6.899, 11.026], [3.261, 10.345, 8.072], [5.71, 2.226, 9.965], [7.924, 4.926, 12.906], [2.406, 6.447, 10.025], [2.012, 10.13, 10.512], [1.303, 7.661, 12.482], [9.175, 4.836, 8.836], [6.327, 1.685, 5.439], [5.993, 0.391, 6.367], [6.754, 10.263, 10.032], [2.906, 10.301, 11.903], [0.166, 2.249, 6.073], [3.303, 5.57, 6.515], [9.112, 3.816, 12.601], [5.41, 5.811, 7.905], [2.508, 6.942, 6.932], [4.448, 0.105, 11.338], [4.863, 4.133, 12.708], [7.611, 8.998, 9.514], [2.224, 7.022, 8.524], [3.272, 8.268, 6.439], [9.987, 6.098, 8.17], [8.67, 9.215, 6.73], [1.891, 0.118, 5.898], [8.4, 8.474, 10.836], [4.352, 3.371, 7.776], [6.716, 1.282, 12.207], [10.084, 5.055, 5.767], [0.534, 0.724, 6.602], [9.857, 4.317, 10.178], [1.067, 7.062, 6.22], [2.55, 0.949, 12.959], [6.488, 4.198, 12.512], [8.748, 9.251, 8.352], [8.274, 3.358, 5.358], [9.363, 3.619, 7.797], [5.638, 2.512, 8.364], [3.94, 3.293, 11.645], [5.868, 0.829, 10.893], [4.265, 5.674, 12.67], [10.138, 3.296, 11.381], [4.597, 10.316, 5.799], [0.81, 0.624, 8.231], [6.348, 6.304, 9.105], [2.603, 3.305, 10.664], [4.828, 6.883, 11.689], [2.168, 0.381, 9.121], [7.698, 5.417, 9.1], [5.388, 7.949, 12.746], [2.625, 4.814, 9.966], [0.388, 7.286, 17.581], [6.447, 2.647, 16.225], [7.16, 8.501, 19.914], [1.961, 0.55, 23.209], [2.135, 9.713, 19.525], [0.096, 1.586, 16.324], [3.71, 6.949, 23.641], [3.71, 9.756, 23.582], [7.209, 9.758, 23.589], [7.212, 1.699, 23.64], [3.71, 4.506, 23.587], [9.737, 0.844, 18.909], [7.376, 3.297, 19.946], [5.518, 5.916, 17.746], [8.95, 4.553, 21.633], [9.713, 9.391, 15.763], [8.959, 7.274, 21.826], [8.959, 0.552, 23.212], [5.459, 9.801, 21.628], [3.807, 0.569, 19.718], [2.345, 6.181, 16.611], [5.458, 9.822, 19.479], [0.286, 8.86, 19.982], [1.96, 5.801, 23.214], [7.168, 5.842, 19.727], [9.076, 8.146, 18.142], [8.949, 9.802, 21.627], [5.632, 9.959, 14.95], [7.208, 4.508, 23.595], [5.459, 4.552, 21.632], [5.461, 0.551, 23.213], [5.413, 0.703, 17.824], [5.351, 4.795, 19.478], [3.763, 8.564, 19.999], [3.71, 1.697, 23.639], [0.211, 3.137, 22.114], [2.895, 5.565, 14.763], [1.887, 4.579, 19.494], [1.958, 4.548, 21.631], [7.256, 7.777, 16.001], [3.712, 8.386, 22.11], [1.961, 2.022, 21.822], [5.46, 7.274, 21.828], [1.958, 9.797, 21.626], [3.87, 7.149, 17.574], [8.868, 4.623, 19.346], [0.208, 9.756, 23.579], [0.211, 6.949, 23.639], [1.78, 0.832, 18.357], [7.756, 0.609, 16.715], [0.211, 8.386, 22.109], [3.824, 1.59, 16.15], [7.21, 3.142, 22.116], [8.912, 9.679, 19.533], [7.212, 6.95, 23.642], [3.711, 3.138, 22.113], [0.144, 3.405, 19.914], [7.172, 2.0, 18.305], [0.212, 1.697, 23.638], [8.959, 5.803, 23.217], [5.463, 2.024, 21.827], [5.433, 8.482, 17.948], [7.152, 7.18, 18.107], [5.461, 5.802, 23.217], [8.96, 2.026, 21.825], [0.209, 4.507, 23.584], [7.2, 0.483, 19.613], [3.606, 1.999, 18.304], [3.568, 3.372, 20.005], [1.96, 7.271, 21.824], [5.393, 3.144, 18.395], [7.21, 8.391, 22.113], [1.948, 3.294, 17.959], [9.155, 0.717, 15.535], [8.407, 1.675, 12.882], [10.164, 6.774, 15.834], [2.807, 2.27, 14.444], [8.509, 2.383, 14.672], [5.656, 1.025, 16.026], [7.916, 5.377, 14.444], [8.936, 7.927, 15.173], [9.021, 0.244, 13.672], [7.851, 8.194, 13.578], [3.495, 5.853, 19.203], [0.296, 5.83, 18.94], [4.392, 3.761, 14.204], [8.095, 4.048, 15.976], [4.52, 7.218, 15.439], [8.318, 5.526, 17.532], [0.316, 2.027, 18.052], [9.56, 1.796, 11.375], [2.087, 8.397, 17.925], [8.918, 3.119, 17.82], [5.876, 8.21, 14.599], [1.815, 3.973, 14.787]]}, "structure_after_r2SCAN": {"cell_angstrom": [10.5, 10.5, 29.0], "elements": "O Si O O O O O O O O O O O Si Si Si O O Si Si O O O O Si Si O Si Si O Si O Si O O O O Si O Si Si O O O Si O O O O O Si O O O O O O O Si O Si O Si O O Si Si Si Si O O O Hf O O Hf Hf O O O O O O O O O O O O Hf O O O Hf O Hf O O O O O O Hf O Hf O O Hf Hf Hf O O Hf O O O Hf Hf O O O O Hf O Hf Hf O Hf O Hf O Hf O O Hf Hf O O O Hf O O O Hf O Ti Ti O In O Ti O Ti O O O O O In O O Ti O O O Ti O", "tags": "01100111000100001100110111110001100100111000001010010110000111100011001111121122222111212221111211212221112211212222112211212122112221122211121211111111111111111111111", "positions_angstrom": [[9.02, 7.674, 6.24], [8.667, 7.492, 12.093], [3.61, 7.218, 10.661], [6.569, 7.898, 8.849], [5.704, 0.952, 7.891], [1.895, 6.516, 13.581], [8.29, 5.948, 11.762], [2.57, 1.954, 9.634], [7.184, 9.766, 6.302], [5.627, 4.313, 5.674], [6.888, 3.154, 7.558], [1.217, 3.222, 11.557], [9.786, 10.264, 6.199], [10.114, 6.482, 6.578], [3.222, 9.884, 6.52], [6.782, 3.162, 5.93], [2.282, 8.796, 12.532], [10.175, 7.611, 12.802], [4.653, 4.762, 6.939], [9.652, 3.538, 6.214], [5.789, 6.036, 10.589], [1.169, 6.783, 10.982], [3.261, 10.345, 8.072], [5.726, 2.173, 9.965], [7.87, 4.687, 12.683], [2.384, 6.372, 9.991], [2.005, 10.062, 10.466], [1.32, 7.482, 12.458], [9.175, 4.836, 8.836], [6.327, 1.685, 5.439], [5.993, 0.391, 6.367], [6.781, 10.212, 10.062], [2.853, 10.204, 11.872], [0.166, 2.249, 6.073], [3.303, 5.57, 6.515], [8.942, 3.512, 12.3], [5.41, 5.811, 7.905], [2.508, 6.942, 6.932], [4.428, 0.038, 11.345], [4.766, 3.963, 12.688], [7.631, 8.966, 9.505], [2.224, 7.022, 8.524], [3.272, 8.268, 6.439], [9.987, 6.098, 8.17], [8.67, 9.215, 6.73], [1.891, 0.118, 5.898], [8.459, 8.342, 10.763], [4.352, 3.371, 7.776], [6.738, 1.187, 12.204], [10.084, 5.055, 5.767], [0.534, 0.724, 6.602], [9.917, 4.261, 10.116], [1.067, 7.062, 6.22], [2.457, 0.846, 12.902], [6.374, 4.066, 12.46], [8.748, 9.251, 8.352], [8.274, 3.358, 5.358], [9.363, 3.619, 7.797], [5.638, 2.512, 8.364], [3.901, 3.142, 11.587], [5.847, 0.768, 10.893], [4.16, 5.491, 12.575], [10.138, 3.122, 11.215], [4.597, 10.316, 5.799], [0.81, 0.624, 8.231], [6.348, 6.304, 9.105], [2.576, 3.24, 10.633], [4.767, 6.704, 11.649], [2.168, 0.381, 9.121], [7.698, 5.417, 9.1], [5.41, 7.708, 12.696], [2.609, 4.746, 9.929], [0.755, 6.774, 17.288], [6.905, 2.079, 15.618], [7.523, 7.937, 19.435], [2.336, -0.112, 22.674], [2.486, 9.199, 19.014], [0.724, 1.102, 15.823], [4.085, 6.287, 23.106], [4.085, 9.094, 23.046], [7.584, 9.096, 23.054], [7.587, 1.037, 23.104], [4.085, 3.845, 23.052], [10.258, 0.234, 18.469], [7.727, 2.685, 19.41], [5.838, 5.441, 17.393], [9.325, 3.891, 21.098], [10.184, 8.887, 15.298], [9.334, 6.612, 21.29], [9.334, -0.11, 22.676], [5.834, 9.139, 21.093], [4.217, -0.02, 19.241], [2.551, 5.586, 16.655], [5.865, 9.315, 18.96], [0.669, 8.181, 19.418], [2.336, 5.139, 22.678], [7.574, 5.258, 19.328], [9.387, 7.632, 17.655], [9.324, 9.14, 21.092], [5.829, 9.556, 14.685], [7.583, 3.847, 23.06], [5.834, 3.891, 21.097], [5.836, -0.11, 22.678], [5.764, 0.225, 17.244], [5.774, 4.206, 19.008], [4.105, 7.945, 19.395], [4.085, 1.035, 23.104], [0.586, 2.476, 21.578], [2.898, 5.232, 14.645], [2.279, 4.092, 18.938], [2.333, 3.887, 21.096], [7.559, 7.303, 15.705], [4.087, 7.725, 21.575], [2.336, 1.36, 21.287], [5.836, 6.612, 21.293], [2.333, 9.136, 21.091], [4.196, 6.714, 17.407], [9.241, 4.046, 18.889], [0.583, 9.094, 23.044], [0.586, 6.287, 23.104], [2.201, 0.375, 17.957], [8.402, 0.118, 16.319], [0.586, 7.724, 21.574], [3.984, 1.258, 15.727], [7.585, 2.48, 21.581], [9.283, 9.125, 19.011], [7.587, 6.288, 23.107], [4.086, 2.476, 21.578], [0.573, 2.76, 19.37], [7.543, 1.468, 17.688], [0.587, 1.036, 23.103], [9.334, 5.141, 22.681], [5.838, 1.362, 21.292], [5.824, 8.003, 17.479], [7.499, 6.623, 17.691], [5.836, 5.14, 22.682], [9.336, 1.364, 21.29], [0.584, 3.845, 23.049], [7.602, -0.075, 19.001], [3.997, 1.478, 17.874], [3.942, 2.774, 19.491], [2.335, 6.61, 21.289], [5.776, 2.64, 17.81], [7.585, 7.729, 21.578], [2.346, 2.791, 17.43], [9.651, 0.199, 15.085], [8.574, 1.308, 12.615], [10.454, 6.264, 15.563], [2.362, 1.963, 14.57], [9.223, 1.973, 14.28], [5.715, 0.706, 15.46], [8.109, 5.061, 14.217], [9.267, 7.444, 14.851], [9.076, -0.235, 13.291], [7.852, 7.848, 13.435], [3.926, 5.286, 18.963], [0.577, 5.273, 18.635], [4.26, 3.634, 14.178], [8.644, 3.576, 15.507], [4.646, 6.793, 15.295], [8.638, 4.937, 17.124], [0.714, 1.534, 17.669], [9.689, 1.569, 11.119], [2.412, 8.002, 17.392], [9.367, 2.55, 17.338], [6.055, 7.789, 14.482], [1.603, 3.81, 14.609]]}, "run_times": ["melt and quench of 2 cells with the learned potential PET-MAD, 64 runs (167 atoms): 2,274 to 6,223 s each on 4 vCPUs (AMD EPYC, Intel Xeon).", "r²SCAN relaxation, 128 runs (167 atoms): 106 to 886 s each on 16 vCPUs (AMD EPYC, Intel Xeon).", "HSE06 single point, 4 runs (167 atoms): 436 to 831 s each on 16 vCPUs (AMD EPYC, Intel Xeon)."]}